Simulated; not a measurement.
{"material": "amorphous Al₂O₃ on InGaP₂", "family": "amorphous insulators on silicon, germanium and other cubic channels", "design": {"channel": "InGaP2", "host": "Al", "guest": null, "share": 0.5, "nitrogen": 0}, "what": "one periodic stack of amorphous Al₂O₃ and InGaP₂(001), with two interfaces", "formula": "Al62Ga24In24O105P40", "method": "A stack is periodic, with two abrupt interfaces on InGaP₂(001), and has no native oxide, interlayer, hydrogen or fixed charge. Both of the channel's faces end in Ga and In. The insulator has just enough extra anions to take the electrons of the faces' cut bonds. The channel is an unstrained, ordered cell of eight atoms, and not a random alloy. The insulator was melted and quenched between the faces by the learned potential PET-MAD, with every mass set to 25 u, under restraints that keep the channel whole, its back bonds free of anions, the anions apart and the film unpolarised. Then r²SCAN relaxed it for up to about eight steps at one k-point, with the channel's inner planes held, and lined up the two sides by the potentials at their atoms. The insulator's edges are medians over 6 cells of the glass alone, which PET-MAD quenched and r²SCAN relaxed. They are from PBE0 with 1/ε∞ of exact exchange, in one snapshot of PET-MAD's zero-point and 300 K vibrations. The channel's edges are HSE06's at r²SCAN's lattice, with the valence edge raised as spin–orbit coupling raises r²SCAN's. The code is our DFT code, but for the channel's lattice and spin–orbit shift and the glass's ε∞, which are VASP's.", "check_against_measurements": {"summary": "This method failed its check, against internal photoemission from one group on 12 channels and photoemission from seven groups on silicon. Between channels, a change in the insulator's conduction edge over the channel's valence edge was 0.68 eV off (root mean square), where 0.5 was allowed and predicting no change gives 0.70. A change of insulator was 0.69 eV off for electrons, against 0.64, and 0.87 for holes, against 0.92. Without silica, both were about twice as far off as predicting no change. Against internal photoemission, the conduction edges of insulators other than silica lay 0.5 eV too low on silicon, on average, and 0.5 eV too high on germanium. Barriers for holes were 0.7 eV too high on average, and Al₂O₃'s and HfO₂'s on silicon 0.9 to 2.3 eV too high. Nine of the alloy channels weren't compared, SiGe among them. The channel's gap, which the barrier for electrons subtracts, is unchecked, as are the density, the permittivity and the bonds.", "properties": {}}, "caveats": ["The potential feels no long-range field, and it sets where the ions near the interface end up, and so the interface's dipole. Melting eight pairs again in r²SCAN moved their mean barriers by up to 0.7 eV, and the standard errors leave that out.", "A stack has a gap if r²SCAN gives it over 0.3 eV at its one k-point. The others are averaged in, and the mean is unsound if they are the majority.", "By our own rule, a cell is partly crystallised if its cations' strongest Bragg peak is over half a perfect crystal's. Glassy ones have 0.15 to 0.4 of it, and some lie between.", "The hybrid's gaps of these glasses can miss those of real films by about 2 eV either way. Silica's is 9.9 eV against a measured 8.9 (Afanas'ev and Stesmans, 2000)."], "this_stack": {"electron_barrier_ev": 2.257, "hole_barrier_ev": 3.251, "r2scan_gap_at_one_k_point_ev": 1.508}, "mean_of_all_stacks": {"electron_barrier_ev": 2.255, "hole_barrier_ev": 3.254, "percent_with_a_gap": 100.0}, "partly_crystallised": false, "strongest_bragg_peak_of_the_cations": 0.192, "mean_atom_of_the_channel_faces": {"bonds_to_insulator_anions": 2.312, "bonds_to_insulator_cations": 0.562, "bonds_along_the_face": 0.0, "share_with_under_four_bonds": 0.062}, "largest_force_left_ev_angstrom": 0.078, "quench_ps": 13.8, "structure_from_learned_potential": {"lattice_angstrom": [[11.355, 0.0, 0.0], [0.0, 11.355, 0.0], [0.0, 0.0, 31.707]], "sites_fractional": [["Ga", 0.982, 0.0118, 0.4376], ["In", 0.23, 0.2292, 0.4465], ["Ga", 0.9832, 0.4797, 0.4441], ["In", 0.234, 0.7883, 0.4687], ["Ga", 0.5157, 0.0086, 0.4439], ["In", 0.7426, 0.2488, 0.4596], ["Ga", 0.4678, 0.4624, 0.4405], ["In", 0.7567, 0.7723, 0.4482], ["P", 0.116, 0.3734, 0.4019], ["P", 0.3818, 0.1185, 0.4033], ["P", 0.1163, 0.876, 0.4057], ["P", 0.3774, 0.6351, 0.4101], ["P", 0.6148, 0.3604, 0.4042], ["P", 0.8697, 0.1402, 0.3985], ["P", 0.616, 0.875, 0.3997], ["P", 0.8823, 0.6282, 0.4059], ["Ga", 0.9981, 0.2502, 0.3569], ["In", 0.2484, 0.995, 0.3577], ["Ga", 0.0013, 0.7482, 0.3595], ["In", 0.255, 0.5078, 0.3602], ["Ga", 0.4983, 0.2464, 0.3581], ["In", 0.7503, 0.0019, 0.3561], ["Ga", 0.4956, 0.7415, 0.3599], ["In", 0.746, 0.4969, 0.3601], ["P", 0.1144, 0.125, 0.3133], ["P", 0.3856, 0.375, 0.3133], ["P", 0.1144, 0.625, 0.3133], ["P", 0.3856, 0.875, 0.3133], ["P", 0.6144, 0.125, 0.3133], ["P", 0.8856, 0.375, 0.3133], ["P", 0.6144, 0.625, 0.3133], ["P", 0.8856, 0.875, 0.3133], ["Ga", 0.0, 0.0, 0.2686], ["In", 0.25, 0.25, 0.2686], ["Ga", 0.0, 0.5, 0.2686], ["In", 0.25, 0.75, 0.2686], ["Ga", 0.5, 0.0, 0.2686], ["In", 0.75, 0.25, 0.2686], ["Ga", 0.5, 0.5, 0.2686], ["In", 0.75, 0.75, 0.2686], ["P", 0.1144, 0.375, 0.2238], ["P", 0.3856, 0.125, 0.2238], ["P", 0.1144, 0.875, 0.2238], ["P", 0.3856, 0.625, 0.2238], ["P", 0.6144, 0.375, 0.2238], ["P", 0.8856, 0.125, 0.2238], ["P", 0.6144, 0.875, 0.2238], ["P", 0.8856, 0.625, 0.2238], ["Ga", 0.0, 0.25, 0.1791], ["In", 0.25, 0.0, 0.1791], ["Ga", 0.0, 0.75, 0.1791], ["In", 0.25, 0.5, 0.1791], ["Ga", 0.5, 0.25, 0.1791], ["In", 0.75, 0.0, 0.1791], ["Ga", 0.5, 0.75, 0.1791], ["In", 0.75, 0.5, 0.1791], ["P", 0.1144, 0.125, 0.1343], ["P", 0.3856, 0.375, 0.1343], ["P", 0.1144, 0.625, 0.1343], ["P", 0.3856, 0.875, 0.1343], ["P", 0.6144, 0.125, 0.1343], ["P", 0.8856, 0.375, 0.1343], ["P", 0.6144, 0.625, 0.1343], ["P", 0.8856, 0.875, 0.1343], ["Ga", 0.0053, 0.9984, 0.0895], ["In", 0.2479, 0.2493, 0.0864], ["Ga", 0.0031, 0.497, 0.0871], ["In", 0.2588, 0.7427, 0.0896], ["Ga", 0.5004, 0.999, 0.0935], ["In", 0.7539, 0.2513, 0.0896], ["Ga", 0.4982, 0.5019, 0.09], ["In", 0.7554, 0.7488, 0.0888], ["P", 0.1116, 0.3723, 0.0382], ["P", 0.3959, 0.1167, 0.0484], ["P", 0.1436, 0.891, 0.048], ["P", 0.3818, 0.6119, 0.0415], ["P", 0.6292, 0.3951, 0.0475], ["P", 0.8915, 0.1264, 0.0418], ["P", 0.6159, 0.8837, 0.0471], ["P", 0.8951, 0.6305, 0.0428], ["Ga", 0.9712, 0.2716, 0.9934], ["In", 0.2834, 0.9951, 0.9927], ["Ga", 0.0427, 0.7464, 0.0102], ["In", 0.2522, 0.4827, 0.9872], ["Ga", 0.5109, 0.259, 0.0142], ["In", 0.7136, 0.0475, 0.0066], ["Ga", 0.5019, 0.7512, 0.008], ["In", 0.7518, 0.5199, 0.9953], ["Al", 0.6943, 0.0183, 0.6162], ["O", 0.5986, 0.5256, 0.7127], ["Al", 0.0139, 0.4047, 0.8431], ["O", 0.2156, 0.637, 0.7615], ["O", 0.8445, 0.5021, 0.7448], ["O", 0.4918, 0.6716, 0.9056], ["O", 0.3248, 0.4377, 0.5418], ["O", 0.3246, 0.2701, 0.8405], ["Al", 0.7027, 0.4322, 0.7408], ["Al", 0.8987, 0.3873, 0.5219], ["Al", 0.7252, 0.2854, 0.8297], ["Al", 0.9737, 0.7542, 0.8503], ["Al", 0.3579, 0.0059, 0.6733], ["Al", 0.8674, 0.3306, 0.921], ["Al", 0.4473, 0.5247, 0.7273], ["O", 0.726, 0.3228, 0.7049], ["O", 0.573, 0.714, 0.8184], ["Al", 0.6024, 0.7406, 0.7588], ["Al", 0.965, 0.8568, 0.7439], ["Al", 0.3285, 0.6449, 0.6493], ["O", 0.2146, 0.3587, 0.7606], ["O", 0.848, 0.1196, 0.4934], ["Al", 0.1085, 0.639, 0.7204], ["O", 0.5658, 0.27, 0.833], ["O", 0.6139, 0.7066, 0.485], ["O", 0.3234, 0.5545, 0.6054], ["O", 0.4783, 0.9106, 0.6639], ["O", 0.2711, 0.3938, 0.9236], ["Al", 0.1067, 0.7268, 0.9332], ["Al", 0.4371, 0.3548, 0.5178], ["O", 0.3321, 0.6983, 0.8282], ["O", 0.7449, 0.3282, 0.5257], ["Al", 0.9833, 0.4298, 0.7487], ["Al", 0.6669, 0.246, 0.5664], ["O", 0.9695, 0.2783, 0.7445], ["Al", 0.8591, 0.5912, 0.8916], ["O", 0.1012, 0.8926, 0.6124], ["O", 0.2865, 0.1215, 0.9489], ["Al", 0.5818, 0.5946, 0.5209], ["O", 0.9749, 0.8592, 0.6877], ["O", 0.35, 0.2906, 0.6165], ["Al", 0.3953, 0.7948, 0.9193], ["O", 0.5659, 0.0813, 0.8872], ["Al", 0.4844, 0.8194, 0.6164], ["O", 0.9816, 0.6915, 0.9018], ["Al", 0.872, 0.6216, 0.7791], ["Al", 0.1001, 0.0071, 0.8111], ["Al", 0.2047, 0.8109, 0.5813], ["Al", 0.2097, 0.2134, 0.6302], ["Al", 0.7304, 0.7741, 0.8319], ["O", 0.7085, 0.996, 0.6754], ["O", 0.0749, 0.269, 0.8247], ["O", 0.6696, 0.4196, 0.7951], ["Al", 0.8663, 0.9868, 0.6834], ["Al", 0.0051, 0.2323, 0.6906], ["Al", 0.1569, 0.584, 0.8107], ["O", 0.4359, 0.914, 0.4856], ["O", 0.3214, 0.7859, 0.6183], ["Al", 0.6313, 0.6246, 0.6704], ["O", 0.4548, 0.6746, 0.7465], ["Al", 0.3341, 0.7318, 0.773], ["Al", 0.6418, 0.6617, 0.9239], ["Al", 0.7612, 0.495, 0.5908], ["O", 0.7443, 0.5364, 0.6452], ["O", 0.4275, 0.8759, 0.8743], ["O", 0.6561, 0.7499, 0.702], ["O", 0.9614, 0.0661, 0.8116], ["O", 0.4608, 0.0552, 0.8171], ["O", 0.1437, 0.3642, 0.6056], ["O", 0.8619, 0.9996, 0.6237], ["Al", 0.7304, 0.0297, 0.513], ["Al", 0.3157, 0.5992, 0.5478], ["Al", 0.3078, 0.4098, 0.8694], ["O", 0.3146, 0.0896, 0.6311], ["Al", 0.9888, 0.1349, 0.515], ["O", 0.9741, 0.2283, 0.9384], ["Al", 0.1173, 0.8509, 0.6659], ["O", 0.1659, 0.6655, 0.567], ["Al", 0.4562, 0.1813, 0.8547], ["Al", 0.3417, 0.2616, 0.9425], ["Al", 0.0959, 0.6287, 0.5187], ["O", 0.8402, 0.9461, 0.7478], ["O", 0.9957, 0.0, 0.5445], ["O", 0.5169, 0.2736, 0.5545], ["O", 0.9242, 0.3175, 0.6504], ["O", 0.3759, 0.0592, 0.7261], ["O", 0.8438, 0.3707, 0.9759], ["O", 0.0066, 0.5118, 0.503], ["O", 0.2426, 0.6198, 0.4962], ["Al", 0.5437, 0.9636, 0.8533], ["O", 0.6538, 0.8453, 0.6095], ["O", 0.9751, 0.0882, 0.6927], ["Al", 0.3658, 0.9731, 0.5349], ["O", 0.4638, 0.2616, 0.9073], ["Al", 0.9992, 0.317, 0.5978], ["O", 0.8765, 0.9054, 0.473], ["O", 0.564, 0.8991, 0.7499], ["O", 0.1785, 0.7065, 0.677], ["O", 0.8817, 0.8559, 0.8271], ["O", 0.8816, 0.781, 0.5572], ["O", 0.1149, 0.7202, 0.8332], ["O", 0.6235, 0.6792, 0.9784], ["Al", 0.5186, 0.4019, 0.8097], ["O", 0.8842, 0.3681, 0.4654], ["O", 0.3776, 0.3341, 0.4667], ["O", 0.6156, 0.1738, 0.9731], ["O", 0.7251, 0.0963, 0.5637], ["O", 0.3559, 0.1168, 0.5473], ["Al", 0.6095, 0.2038, 0.9171], ["O", 0.3271, 0.884, 0.7724], ["O", 0.937, 0.4491, 0.8913], ["O", 0.4689, 0.8902, 0.5649], ["O", 0.9846, 0.7001, 0.7494], ["O", 0.0464, 0.8388, 0.9635], ["O", 0.5669, 0.116, 0.6155], ["O", 0.6782, 0.9258, 0.8288], ["O", 0.0561, 0.7638, 0.4969], ["O", 0.1622, 0.2689, 0.6818], ["O", 0.7729, 0.1553, 0.8019], ["O", 0.0798, 0.4897, 0.7098], ["Al", 0.2839, 0.4114, 0.5944], ["O", 0.7352, 0.2764, 0.8938], ["O", 0.3259, 0.5126, 0.6912], ["Al", 0.8147, 0.9975, 0.8021], ["O", 0.456, 0.674, 0.539], ["O", 0.1789, 0.4762, 0.8494], ["O", 0.4413, 0.489, 0.8497], ["Al", 0.433, 0.1687, 0.5935], ["Al", 0.529, 0.8178, 0.5174], ["O", 0.6257, 0.0884, 0.4763], ["O", 0.2432, 0.8794, 0.533], ["O", 0.7329, 0.7267, 0.8862], ["O", 0.7447, 0.5429, 0.9279], ["O", 0.0233, 0.5062, 0.7957], ["O", 0.2021, 0.1021, 0.7833], ["Al", 0.2386, 0.8099, 0.854], ["Al", 0.4674, 0.6459, 0.8499], ["O", 0.0882, 0.1133, 0.4723], ["O", 0.8738, 0.3406, 0.8243], ["O", 0.1365, 0.6286, 0.9756], ["O", 0.3883, 0.3346, 0.9888], ["O", 0.2453, 0.7568, 0.9076], ["Al", 0.6083, 0.8969, 0.6953], ["O", 0.0967, 0.9142, 0.7645], ["O", 0.1628, 0.9391, 0.8532], ["Al", 0.7738, 0.3663, 0.6571], ["O", 0.2199, 0.9427, 0.6907], ["Al", 0.2149, 0.3995, 0.7087], ["O", 0.5352, 0.4669, 0.4973], ["Al", 0.7353, 0.7813, 0.5672], ["Al", 0.2279, 0.9877, 0.7443], ["Al", 0.9332, 0.2139, 0.7975], ["O", 0.876, 0.6309, 0.8357], ["Al", 0.2127, 0.2526, 0.7991], ["O", 0.0689, 0.1556, 0.6111], ["Al", 0.956, 0.8607, 0.5196], ["O", 0.9026, 0.4467, 0.5762], ["O", 0.7063, 0.3486, 0.6071], ["Al", 0.4481, 0.9881, 0.7678], ["O", 0.4066, 0.845, 0.9712], ["O", 0.6787, 0.8811, 0.5257], ["Al", 0.0021, 0.0163, 0.6011], ["O", 0.7488, 0.7156, 0.7774], ["O", 0.495, 0.6717, 0.6462], ["O", 0.4412, 0.4201, 0.7648], ["O", 0.6921, 0.6133, 0.5614], ["O", 0.9887, 0.2676, 0.5426]]}, "structure_after_r2scan": {"lattice_angstrom": [[11.355, 0.0, 0.0], [0.0, 11.355, 0.0], [0.0, 0.0, 31.707]], "sites_fractional": [["Ga", 0.9682, 0.0327, 0.441], ["In", 0.2295, 0.2271, 0.4458], ["Ga", 0.9774, 0.4754, 0.4447], ["In", 0.2224, 0.7859, 0.4677], ["Ga", 0.5149, 0.0035, 0.4436], ["In", 0.7345, 0.2441, 0.4601], ["Ga", 0.4614, 0.4632, 0.4399], ["In", 0.7474, 0.7635, 0.4488], ["P", 0.1123, 0.371, 0.4021], ["P", 0.3821, 0.1169, 0.4032], ["P", 0.1027, 0.8842, 0.4082], ["P", 0.3722, 0.6364, 0.4101], ["P", 0.6094, 0.3605, 0.4044], ["P", 0.8613, 0.1476, 0.3961], ["P", 0.6133, 0.8703, 0.3991], ["P", 0.881, 0.6273, 0.4063], ["Ga", 0.9982, 0.2501, 0.3561], ["In", 0.2446, 0.9922, 0.3589], ["Ga", 0.9999, 0.7499, 0.3603], ["In", 0.2523, 0.5058, 0.3604], ["Ga", 0.4968, 0.2454, 0.3579], ["In", 0.748, 0.9982, 0.3562], ["Ga", 0.4926, 0.7397, 0.3593], ["In", 0.7447, 0.4953, 0.3606], ["P", 0.1144, 0.125, 0.3133], ["P", 0.3856, 0.375, 0.3133], ["P", 0.1144, 0.625, 0.3133], ["P", 0.3856, 0.875, 0.3133], ["P", 0.6144, 0.125, 0.3133], ["P", 0.8856, 0.375, 0.3133], ["P", 0.6144, 0.625, 0.3133], ["P", 0.8856, 0.875, 0.3133], ["Ga", 0.0, 0.0, 0.2686], ["In", 0.25, 0.25, 0.2686], ["Ga", 0.0, 0.5, 0.2686], ["In", 0.25, 0.75, 0.2686], ["Ga", 0.5, 0.0, 0.2686], ["In", 0.75, 0.25, 0.2686], ["Ga", 0.5, 0.5, 0.2686], ["In", 0.75, 0.75, 0.2686], ["P", 0.1144, 0.375, 0.2238], ["P", 0.3856, 0.125, 0.2238], ["P", 0.1144, 0.875, 0.2238], ["P", 0.3856, 0.625, 0.2238], ["P", 0.6144, 0.375, 0.2238], ["P", 0.8856, 0.125, 0.2238], ["P", 0.6144, 0.875, 0.2238], ["P", 0.8856, 0.625, 0.2238], ["Ga", 0.0, 0.25, 0.1791], ["In", 0.25, 0.0, 0.1791], ["Ga", 0.0, 0.75, 0.1791], ["In", 0.25, 0.5, 0.1791], ["Ga", 0.5, 0.25, 0.1791], ["In", 0.75, 0.0, 0.1791], ["Ga", 0.5, 0.75, 0.1791], ["In", 0.75, 0.5, 0.1791], ["P", 0.1144, 0.125, 0.1343], ["P", 0.3856, 0.375, 0.1343], ["P", 0.1144, 0.625, 0.1343], ["P", 0.3856, 0.875, 0.1343], ["P", 0.6144, 0.125, 0.1343], ["P", 0.8856, 0.375, 0.1343], ["P", 0.6144, 0.625, 0.1343], ["P", 0.8856, 0.875, 0.1343], ["Ga", 0.0038, 0.9988, 0.0895], ["In", 0.2467, 0.2502, 0.0863], ["Ga", 0.0017, 0.4971, 0.0867], ["In", 0.2573, 0.7437, 0.0897], ["Ga", 0.4995, 0.9995, 0.0932], ["In", 0.7528, 0.252, 0.0894], ["Ga", 0.497, 0.5022, 0.0899], ["In", 0.7542, 0.7493, 0.0886], ["P", 0.1069, 0.3694, 0.0374], ["P", 0.3929, 0.1156, 0.0477], ["P", 0.141, 0.8911, 0.0475], ["P", 0.3777, 0.6106, 0.0412], ["P", 0.6259, 0.3937, 0.0469], ["P", 0.8871, 0.1246, 0.0414], ["P", 0.6122, 0.8821, 0.0465], ["P", 0.8924, 0.6303, 0.0421], ["Ga", 0.9638, 0.2682, 0.9922], ["In", 0.2784, 0.9934, 0.9921], ["Ga", 0.0403, 0.7472, 0.0097], ["In", 0.2468, 0.4814, 0.9874], ["Ga", 0.5064, 0.2587, 0.0133], ["In", 0.7074, 0.0476, 0.0062], ["Ga", 0.4964, 0.7507, 0.0072], ["In", 0.7469, 0.5195, 0.9949], ["Al", 0.6929, 0.0094, 0.6133], ["O", 0.5882, 0.5208, 0.7118], ["Al", 0.0029, 0.3994, 0.8421], ["O", 0.2043, 0.632, 0.7608], ["O", 0.8338, 0.4964, 0.7439], ["O", 0.4812, 0.6651, 0.9048], ["O", 0.3186, 0.4352, 0.5408], ["O", 0.3144, 0.2658, 0.8395], ["Al", 0.692, 0.4269, 0.7398], ["Al", 0.8891, 0.38, 0.5218], ["Al", 0.7146, 0.2812, 0.8289], ["Al", 0.9619, 0.7483, 0.8494], ["Al", 0.3479, 0.0014, 0.6731], ["Al", 0.8576, 0.3264, 0.9204], ["Al", 0.4368, 0.5189, 0.7264], ["O", 0.714, 0.3167, 0.7041], ["O", 0.5613, 0.7091, 0.8169], ["Al", 0.5912, 0.7354, 0.7573], ["Al", 0.9537, 0.8513, 0.7439], ["Al", 0.3188, 0.6408, 0.6487], ["O", 0.2036, 0.3534, 0.76], ["O", 0.8619, 0.1107, 0.4886], ["Al", 0.0972, 0.6336, 0.7198], ["O", 0.5552, 0.2655, 0.8319], ["O", 0.6007, 0.7001, 0.4828], ["O", 0.3125, 0.5518, 0.6044], ["O", 0.4703, 0.9095, 0.6627], ["O", 0.2631, 0.3913, 0.9227], ["Al", 0.0972, 0.7219, 0.9324], ["Al", 0.4318, 0.3531, 0.5168], ["O", 0.3214, 0.6935, 0.8273], ["O", 0.7393, 0.3097, 0.5254], ["Al", 0.9724, 0.4241, 0.7482], ["Al", 0.6575, 0.2259, 0.5669], ["O", 0.9596, 0.2726, 0.7435], ["Al", 0.8491, 0.5854, 0.8907], ["O", 0.0942, 0.8878, 0.6125], ["O", 0.2768, 0.1216, 0.9489], ["Al", 0.5728, 0.591, 0.52], ["O", 0.9645, 0.8534, 0.6875], ["O", 0.3428, 0.2876, 0.6146], ["Al", 0.386, 0.7896, 0.9186], ["O", 0.558, 0.0779, 0.8861], ["Al", 0.4751, 0.8151, 0.616], ["O", 0.9707, 0.6871, 0.901], ["Al", 0.8603, 0.6162, 0.7782], ["Al", 0.0898, 0.0026, 0.8108], ["Al", 0.197, 0.8076, 0.581], ["Al", 0.2038, 0.21, 0.6294], ["Al", 0.7181, 0.7692, 0.8305], ["O", 0.6997, 0.9926, 0.6735], ["O", 0.0639, 0.2638, 0.8239], ["O", 0.6586, 0.4154, 0.7941], ["Al", 0.857, 0.9819, 0.6831], ["Al", 0.9969, 0.2269, 0.6899], ["Al", 0.1461, 0.5789, 0.81], ["O", 0.4305, 0.9126, 0.4853], ["O", 0.3125, 0.7819, 0.6181], ["Al", 0.6212, 0.6193, 0.6695], ["O", 0.4434, 0.6691, 0.7452], ["Al", 0.3234, 0.7265, 0.7721], ["Al", 0.6321, 0.6571, 0.9229], ["Al", 0.749, 0.4858, 0.59], ["O", 0.7315, 0.5282, 0.6441], ["O", 0.4206, 0.8705, 0.8739], ["O", 0.6458, 0.7455, 0.7007], ["O", 0.9507, 0.0611, 0.8109], ["O", 0.4502, 0.05, 0.8166], ["O", 0.1357, 0.361, 0.6048], ["O", 0.8565, 0.9931, 0.6232], ["Al", 0.7417, 0.0097, 0.5087], ["Al", 0.3066, 0.5965, 0.547], ["Al", 0.298, 0.4056, 0.8685], ["O", 0.3119, 0.0877, 0.6308], ["Al", 0.9935, 0.1309, 0.5172], ["O", 0.9642, 0.2237, 0.9372], ["Al", 0.107, 0.8455, 0.6658], ["O", 0.1565, 0.6637, 0.5662], ["Al", 0.4462, 0.1767, 0.854], ["Al", 0.3342, 0.2605, 0.9421], ["Al", 0.0862, 0.6252, 0.5182], ["O", 0.8297, 0.9426, 0.7464], ["O", 0.9928, 0.9929, 0.5447], ["O", 0.5101, 0.2675, 0.5522], ["O", 0.915, 0.3112, 0.6497], ["O", 0.3655, 0.055, 0.7257], ["O", 0.838, 0.3697, 0.9751], ["O", 0.001, 0.505, 0.5033], ["O", 0.233, 0.6181, 0.4955], ["Al", 0.5345, 0.9596, 0.8527], ["O", 0.645, 0.839, 0.6094], ["O", 0.9669, 0.0831, 0.6912], ["Al", 0.3576, 0.9687, 0.5342], ["O", 0.4546, 0.257, 0.9063], ["Al", 0.9909, 0.3151, 0.5976], ["O", 0.8503, 0.9004, 0.4793], ["O", 0.5533, 0.8941, 0.7485], ["O", 0.1679, 0.7014, 0.6766], ["O", 0.8717, 0.8496, 0.8251], ["O", 0.8743, 0.7748, 0.5601], ["O", 0.1035, 0.7148, 0.8325], ["O", 0.6165, 0.6775, 0.9772], ["Al", 0.5077, 0.3965, 0.8084], ["O", 0.8714, 0.3696, 0.4652], ["O", 0.3723, 0.3346, 0.4656], ["O", 0.6097, 0.1741, 0.972], ["O", 0.7298, 0.0793, 0.5596], ["O", 0.3462, 0.1125, 0.5464], ["Al", 0.6004, 0.2004, 0.9161], ["O", 0.3167, 0.8788, 0.7713], ["O", 0.9271, 0.4439, 0.8901], ["O", 0.4585, 0.8857, 0.5648], ["O", 0.9731, 0.6946, 0.7486], ["O", 0.0395, 0.8358, 0.9621], ["O", 0.5717, 0.1197, 0.6087], ["O", 0.6683, 0.9216, 0.8276], ["O", 0.0418, 0.7585, 0.4957], ["O", 0.1536, 0.2647, 0.6809], ["O", 0.7623, 0.1507, 0.8013], ["O", 0.0691, 0.4842, 0.7092], ["Al", 0.2755, 0.4086, 0.5933], ["O", 0.7258, 0.2727, 0.8926], ["O", 0.3154, 0.507, 0.6903], ["Al", 0.804, 0.9931, 0.8012], ["O", 0.4472, 0.67, 0.5384], ["O", 0.1688, 0.4712, 0.8484], ["O", 0.4305, 0.4845, 0.8481], ["Al", 0.4265, 0.1666, 0.5914], ["Al", 0.5198, 0.813, 0.5172], ["O", 0.6346, 0.0764, 0.4737], ["O", 0.2346, 0.875, 0.5323], ["O", 0.7213, 0.7217, 0.8845], ["O", 0.7355, 0.5388, 0.9269], ["O", 0.013, 0.5009, 0.7948], ["O", 0.1907, 0.0976, 0.7826], ["Al", 0.227, 0.8036, 0.8533], ["Al", 0.4571, 0.6413, 0.8491], ["O", 0.0917, 0.1182, 0.4736], ["O", 0.8628, 0.3366, 0.8226], ["O", 0.1304, 0.6262, 0.9752], ["O", 0.3847, 0.3352, 0.9876], ["O", 0.236, 0.7513, 0.9066], ["Al", 0.6003, 0.8935, 0.6942], ["O", 0.0857, 0.9102, 0.7639], ["O", 0.154, 0.9339, 0.8524], ["Al", 0.7628, 0.3578, 0.6562], ["O", 0.2097, 0.939, 0.6899], ["Al", 0.2044, 0.3951, 0.7083], ["O", 0.531, 0.4626, 0.4963], ["Al", 0.7266, 0.7725, 0.5677], ["Al", 0.2172, 0.9839, 0.7437], ["Al", 0.9219, 0.2086, 0.7969], ["O", 0.865, 0.6248, 0.8348], ["Al", 0.2017, 0.2479, 0.7986], ["O", 0.0646, 0.1502, 0.61], ["Al", 0.9462, 0.853, 0.5216], ["O", 0.8916, 0.4416, 0.5754], ["O", 0.6985, 0.3383, 0.6058], ["Al", 0.4378, 0.9831, 0.7671], ["O", 0.3985, 0.8416, 0.9703], ["O", 0.6678, 0.8679, 0.5265], ["Al", 0.9969, 0.0112, 0.6014], ["O", 0.7374, 0.7102, 0.7762], ["O", 0.4853, 0.667, 0.6452], ["O", 0.431, 0.4126, 0.7633], ["O", 0.6835, 0.6063, 0.5604], ["O", 0.9826, 0.2645, 0.543]]}, "definitions": "The barrier for holes is the channel's valence edge less the insulator's, and that for electrons is the insulator's conduction edge less the channel's. By our own rule, the glass's valence edge passes over one filled level for every 20 anions, which in oxides usually puts it 0.2 to 0.7 eV under the highest, and with nitrogen can put it further. Its conduction edge passes over up to as many empty levels that are spread over fewer than ten atoms.", "run_times": ["r²SCAN and HSE06 on the channel's crystal in our DFT code (8 atoms): 85 s on 16 vCPUs (Intel Xeon).", "melt, quench and vibrations of the glass with PET-MAD, 6 runs (125 atoms): 1,840 to 2,189 s each on 4 vCPUs (Intel Xeon).", "r²SCAN relaxation of the glass in our DFT code, 6 runs (125 atoms): 111 to 282 s each on 16 vCPUs (AMD EPYC, Intel Xeon).", "levels of the glass in our DFT code, once with HSE06 and twice with dielectric-dependent PBE0, 6 runs (125 atoms): 141 to 354 s each on 16 vCPUs (AMD EPYC, Intel Xeon).", "melt and quench of the insulator on the channel with PET-MAD, 10 runs (255 atoms): 770 to 1,916 s each on 16 vCPUs (AMD EPYC, Intel Xeon).", "r²SCAN relaxation of the stack in our DFT code, 10 runs (255 atoms): 123 to 372 s each on 16 vCPUs (AMD EPYC)."]}